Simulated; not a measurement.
{"formula": "VRu2Rh", "space_group": "P4/mmm", "property": "optical response and colour of a metal", "method": {"name": "r²SCAN", "program": "dft", "known_error": "In our tests on 21 metals, its reflectance near 633 nm missed the measured one by 4 percentage points in the median, but by 19 to 28 in copper, TiN and AuAl₂, and in an earlier test by 38 in VN."}, "notes": ["The spectrum is that of independent particles, without local fields or spin–orbit coupling. The free electrons' damping isn't calculated, but taken as 0.1 eV. The transitions between bands are smeared by 0.1 eV, and their lifetimes, which would smooth peaks and dips, are left out.", "A reflectance is a flat surface's at normal incidence, and the colour is that of its mirror reflection in daylight. They and ε are means over polarisations. The film is free-standing and has that mean ε, and the sunlight is AM1.5G. The sphere is far smaller than the wavelength, and a value for a range is a mean over photon energy.", "The lowest plasmon is taken as the first energy at which ε₁ rises through zero with an ε₂ under 2, or under 5 if that zero is sharp. The strongest peak of energy loss can lie far higher. Over 8 eV ε₁ often grazes zero, so the plasmon can be many eV wide, and another zero could have counted. Its energy hasn't been tested against measurement."], "structure": {"cell": {"a": 3.762, "c": 3.795}, "sites": [["V", "1a", 0, 0, 0], ["Ru", "2e", 0, 0.5, 0.5], ["Rh", "1c", 0.5, 0.5, 0]], "relaxed_in": "r²SCAN", "starting_structure": "a calculated one from the Alexandria database"}, "values": {"unscreened_plasma_energy_of_free_electrons_eV": 7.11, "polarisation_of_plasmon_and_onset": "none, as they are those of the mean ε", "lowest_plasmon_eV": 9.88, "interband_onset_eV": null, "reflectance_percent": {"450 nm": 74, "550 nm": 73, "633 nm": 70, "650 nm": 69}, "permittivity_at_633_nm": {"ε1": -6.6, "ε2": 53}, "interband_ε2": {"0.5 eV": 99, "0.75 eV": 69, "1 eV": 64, "1.25 eV": 58, "1.5 eV": 49, "2 eV": 52, "3 eV": 25, "5 eV": 7.4}, "plasmonic_quality_−ε1/ε2_at_633_nm": 0.12, "colour_CIELAB": {"L*": 88, "a*": -2, "b*": -1, "C*": 2}, "sunlight_absorbed_by_an_opaque_piece_percent": 26, "daylight_through_a_10_nm_film_percent": 6, "width_of_hyperbolic_range_eV": 0.0, "absorption_of_a_small_sphere_in_water_um2_per_um3": {"400 to 700 nm": 6.0, "700 to 1350 nm": 2.5}, "mean_interband_ε2_from_800_to_2500_nm": 65}, "ground_state": {"method": "r²SCAN", "program": "dft", "energy_above_hull_meV_per_atom": 63, "magnetic_order": "none"}, "notes_on_the_results": {"notes": ["With the transitions between bands, the lowest plasmon lies at 9.88 eV, where the mean ε₁ rises through zero and ε₂, with the free electrons' part, is 1.1.", "The mean ε₂ of the transitions between bands is already over 1 at 0.3 eV, the lowest energy that is looked at, so no onset is given. A clear window, in which it stays under 1 just above the plasmon, is looked for only where the plasmon lies under 5 eV.", "The absorption of a small sphere of it in water has no strong, clear peak between 0.5 and 5 eV, but rises to 43 μm² per μm³ by 5 eV. The sphere's plasmon needs ε₁ near −3.5 and a small ε₂."]}, "run_times": {"this_property": ["r²SCAN single point with independent-particle optics (4 atoms, 1,024 k-points, 71 bands, k·p interpolation between the k-points): 56 s on 4 vCPUs (AMD EPYC)."]}}